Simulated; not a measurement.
{"formula": "Zr3SnB", "space_group": "Cmcm", "property": "Mössbauer parameters", "of": {"nucleus": "119Sn"}, "method": {"name": "r²SCAN", "program": "dft", "known_error": "In our tests its isomer shifts missed 27 measured ones by 0.12 mm/s on average, and its splittings were typically a quarter off, and too large for tin(II)."}, "notes": ["The parameters are for atoms at rest. Velocities are for the γ ray of 23.87 keV. The splitting has the sign of eQVzz, for the excited level's tabulated quadrupole moment Q of −132 mb (Stone, IAEA, INDC(NDS)-0833, 2021).", "The isomer shift is against CaSnO₃ or SnO₂, from the density at the nucleus by a straight line that is fitted to the measured shifts of 27 sites. How well it ranks similar crystals hasn't been tested.", "Spin–orbit coupling is left out, which can move the gradients at and beside Sn. In our tests it moved some heavy elements' by next to nothing, and Bi's in Bi₂Se₃ by over half."], "structure": {"cell": {"a": 3.567, "b": 11.812, "c": 9.437}, "sites": [["Zr", "4c", 0, 0.0392, 0.25], ["Zr", "8f", 0, 0.3702, 0.0399], ["Sn", "4c", 0, 0.7513, 0.25], ["B", "4a", 0, 0, 0]], "relaxed_in": "r²SCAN", "starting_structure": "a calculated one from the Open Quantum Materials Database"}, "values": {"sites": {"Sn": {"isomer_shift_mm_per_s": 1.78, "quadrupole_splitting_mm_per_s": -1.43, "Vzz_1e21_V_per_m2": 16.2, "asymmetry": 0.62, "Vzz_axis": "along a"}}}, "ground_state": {"method": "r²SCAN", "program": "dft", "energy_above_hull_meV_per_atom": 29, "magnetic_order": "none"}, "notes_on_the_results": {"notes": ["By Löwdin's projections, Sn's valence shell holds 1.37 s and 3.17 p electrons, of which the p orbital along the axis of Vzz holds 0.93 electrons, and the two across it 1.12 each on average. These counts move charge from anions to cations, so they compare only between sites with like neighbours, and to about 0.03 electron. In our tests an imbalance of under 0.2 electron followed the gradient poorly. In a few test crystals an s electron was worth about +3.6 mm/s of shift, and a p electron −0.4."]}, "run_times": {"this_property": ["r²SCAN single point with electric field gradients, 2 runs (10 atoms): 11 s (960 k-points) and 22 s (2,304 k-points) on 16 vCPUs (AMD EPYC).", "r²SCAN single point (10 atoms, 450 k-points): 30 s on 4 vCPUs (AMD EPYC).", "Together these used 11 vCPU-minutes."]}}